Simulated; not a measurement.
{"formula": "Zr2As2TeSe", "space_group": "Imm2", "property": "Bader charges", "method": {"name": "r²SCAN, with Bader's analysis of the density", "program": "our DFT code", "known_error": "In our tests on over 100 crystals, our DFT code's and VASP's mean charges of an element differed by 0.01 e in the median, and by about 0.3 e at most, in perchlorates, where our DFT code's match a calculation with all the electrons."}, "notes": ["A Bader charge is not an oxidation state: in a salt it's usually smaller, and in an alloy it also counts how the atoms share the space.", "Our own script averages the atoms' charges, and gives any maximum of the density on a bond between two like atoms of a non-metal or metalloid to those atoms.", "Electrons between the atoms, as in an electride, count as an atom's unless the density has a maximum there.", "The values leave out spin–orbit coupling."], "caution": "The crystal's structure or ground state is in some doubt; see the notes after the results.", "values": {"mean_charges_e": {"Zr": 1.73, "As": -0.85, "Te": -0.75, "Se": -1.0}, "mean_basin_volumes_Å3": {"Zr": 14.0, "As": 24.0, "Te": 29.0, "Se": 26.2}}, "structure": {"cell": {"a": 3.702, "b": 5.348, "c": 13.264}, "sites": [["Zr", "2a", 0, 0, 0], ["Zr", "2a", 0, 0, 0.2498], ["As", "4d", 0, 0.2394, 0.6234], ["Te", "2b", 0, 0.5, 0.3314], ["Se", "2b", 0, 0.5, 0.9101]], "relaxed_in": "r²SCAN", "starting_structure": "a calculated one from the Open Quantum Materials Database"}, "ground_state": {"method": "r²SCAN", "program": "our DFT code", "energy_above_hull_meV_per_atom": 38, "magnetic_order": "none"}, "notes_on_the_results": {"notes": ["The remaining notes are on the crystal's structure and ground state.", "The ground state's bands, in r²SCAN, touch or overlap only slightly, and that functional can close a real gap."]}, "run_times": {"this_property": ["Our DFT code, r²SCAN single point with Bader charges (6 atoms, 800 k-points): 43 s on 4 vCPUs (AMD EPYC)."]}}